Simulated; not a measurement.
{"series": "Cd through openings in monolayer GaSe", "what_changes": "the opening", "about": "These values are gathered from the members' own records, and the series may have further members that aren't given here. A pair of members is compared in the methods that have both. The methods disagree on it if two put it in opposite orders, each by more than any stated margin, and it's otherwise too close to tell if one is within that margin. Signs are counted likewise. A percentage is null where the mean size is within the margin. Agreement between methods doesn't show that they're right.", "quantities": [{"quantity": "the barrier for one neutral atom to pass through, from where it lands on the upper face (0 where it falls into the opening; a low one can hide a deep trap, as it leaves out the energy to get away), in eV", "methods_and_checks": ["Plane-wave PAW DFT in our DFT code, on a neutral, free-standing sheet. r²SCAN+rVV10 (in TaS₂ and NbS₂, rev-vdW-DF2) relaxed the minima and paths, which the learned potential PET-MAD-S 1.6 proposed, and the other functionals are single points at its structures. The barriers are unchecked, as we found no measured one for a metal's passage through a known opening. Against related measurements, mostly on supported sheets or bulk crystals, r²SCAN+rVV10 missed two of our marks. Taking a top under the free atom's energy plus 0.3 eV as passable, it gave 4 of 5 reported outcomes (3 of them inferred with DFT's help), but not the only one that was blocked, Au at bilayer silica. For K on graphene it gave a binding 46% (0.46 eV) stronger, and a height just over 7% lower, than those on graphite, against marks of 25% and 7%. It met our marks on 6 bond lengths in graphene's holes (1.2% off on average; 4 are EXAFS fits of N-doped carbon powders) and on adatoms' sites and magnetism (5 of 6 right, but not Co's site). The search can miss a lower path or minimum. A second one, with other random starts and twice the effort, moved 5 of 58 random cases' barriers by over 0.1 eV: one down by 0.4 eV (53%), and four up by 8 to 14%. Another learned potential led DFT to a barrier over 0.1 eV lower in 2 of 27 (by 4 to 5%), and to such a deeper minimum in 1 of 28 (by 7% of its binding). Cells about twice as large moved 10 barriers by 0.05 eV on average (1.5% of their mean, but 45% of the smallest), and their binding energies by up to 7%, though the cases that depend most on the k-mesh weren't among them. In 4 cases VASP, on the same structures, differed by up to 0.02 eV in the barrier (at most 8%) and up to 0.13 eV in the binding energy (29% of that one)."], "members": [{"member": "no defect", "r²SCAN+rVV10": 2.22, "HSE06+rVV10": 2.22, "rev-vdW-DF2": 2.3, "RPBE": 2.48}, {"member": "one Se vacancy in the upper face", "r²SCAN+rVV10": 1.58, "HSE06+rVV10": 1.64, "rev-vdW-DF2": 1.54, "RPBE": 1.65}], "agreement": {"margin": 0.1, "all methods": {"on_each_member's_sign": {"agree": 2, "disagree": 0}, "on_each_pair's_order": {"agree": 1, "disagree": 0}}, "HSE06+rVV10 against r²SCAN+rVV10": {"on_each_member's_sign": {"agree": 2, "disagree": 0}, "on_each_pair's_order": {"agree": 1, "disagree": 0}, "mean_difference": 0.03, "mean_absolute_difference_as_percent_of_the_mean_size": 1.6, "mean_absolute_difference_in_changes_between_members_as_percent_of_their_mean_size": 9.4}, "rev-vdW-DF2 against r²SCAN+rVV10": {"on_each_member's_sign": {"agree": 2, "disagree": 0}, "on_each_pair's_order": {"agree": 1, "disagree": 0}, "mean_difference": 0.02, "mean_absolute_difference_as_percent_of_the_mean_size": 3.2, "mean_absolute_difference_in_changes_between_members_as_percent_of_their_mean_size": 18.7}, "RPBE against r²SCAN+rVV10": {"on_each_member's_sign": {"agree": 2, "disagree": 0}, "on_each_pair's_order": {"agree": 1, "disagree": 0}, "mean_difference": 0.165, "mean_absolute_difference_as_percent_of_the_mean_size": 8.7, "mean_absolute_difference_in_changes_between_members_as_percent_of_their_mean_size": 29.7}}}, {"quantity": "the atom's binding energy in the deepest minimum that was found at the opening with the sheet's atoms in their places, from the free atom (positive where it binds), in eV", "methods_and_checks": ["Plane-wave PAW DFT in our DFT code, on a neutral, free-standing sheet. r²SCAN+rVV10 (in TaS₂ and NbS₂, rev-vdW-DF2) relaxed the minima and paths, which the learned potential PET-MAD-S 1.6 proposed, and the other functionals are single points at its structures. The barriers are unchecked, as we found no measured one for a metal's passage through a known opening. Against related measurements, mostly on supported sheets or bulk crystals, r²SCAN+rVV10 missed two of our marks. Taking a top under the free atom's energy plus 0.3 eV as passable, it gave 4 of 5 reported outcomes (3 of them inferred with DFT's help), but not the only one that was blocked, Au at bilayer silica. For K on graphene it gave a binding 46% (0.46 eV) stronger, and a height just over 7% lower, than those on graphite, against marks of 25% and 7%. It met our marks on 6 bond lengths in graphene's holes (1.2% off on average; 4 are EXAFS fits of N-doped carbon powders) and on adatoms' sites and magnetism (5 of 6 right, but not Co's site). The search can miss a lower path or minimum. A second one, with other random starts and twice the effort, moved 5 of 58 random cases' barriers by over 0.1 eV: one down by 0.4 eV (53%), and four up by 8 to 14%. Another learned potential led DFT to a barrier over 0.1 eV lower in 2 of 27 (by 4 to 5%), and to such a deeper minimum in 1 of 28 (by 7% of its binding). Cells about twice as large moved 10 barriers by 0.05 eV on average (1.5% of their mean, but 45% of the smallest), and their binding energies by up to 7%, though the cases that depend most on the k-mesh weren't among them. In 4 cases VASP, on the same structures, differed by up to 0.02 eV in the barrier (at most 8%) and up to 0.13 eV in the binding energy (29% of that one)."], "members": [{"member": "no defect", "r²SCAN+rVV10": 0.16, "HSE06+rVV10": 0.18, "rev-vdW-DF2": 0.12, "RPBE": -0.16}, {"member": "one Se vacancy in the upper face", "note": "In r²SCAN+rVV10 a minimum with an atom of the sheet out of its place lies 0.2 eV deeper.", "r²SCAN+rVV10": 0.32, "HSE06+rVV10": 0.35, "rev-vdW-DF2": 0.25, "RPBE": -0.08}], "agreement": {"margin": 0.1, "all methods": {"on_each_member's_sign": {"agree": 0, "disagree": 1, "too_close_to_tell": 1}, "on_each_pair's_order": {"agree": 0, "disagree": 0, "too_close_to_tell": 1}}, "HSE06+rVV10 against r²SCAN+rVV10": {"on_each_member's_sign": {"agree": 2, "disagree": 0}, "on_each_pair's_order": {"agree": 1, "disagree": 0}, "mean_difference": 0.025, "mean_absolute_difference_as_percent_of_the_mean_size": 10.4, "mean_absolute_difference_in_changes_between_members_as_percent_of_their_mean_size": 6.2}, "rev-vdW-DF2 against r²SCAN+rVV10": {"on_each_member's_sign": {"agree": 2, "disagree": 0}, "on_each_pair's_order": {"agree": 1, "disagree": 0}, "mean_difference": -0.055, "mean_absolute_difference_as_percent_of_the_mean_size": 22.9, "mean_absolute_difference_in_changes_between_members_as_percent_of_their_mean_size": 18.8}, "RPBE against r²SCAN+rVV10": {"on_each_member's_sign": {"agree": 0, "disagree": 1, "too_close_to_tell": 1}, "on_each_pair's_order": {"agree": 0, "disagree": 0, "too_close_to_tell": 1}, "mean_difference": -0.36, "mean_absolute_difference_as_percent_of_the_mean_size": 150.0, "mean_absolute_difference_in_changes_between_members_as_percent_of_their_mean_size": 50.0}}}]}